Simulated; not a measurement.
{"formula": "Cs2MnZr3O8", "space_group": "R3m", "property": "band gap", "method": {"name": "HSE06, without phonons or spin–orbit coupling", "program": "dft", "known_error": "In our tests on eight chalcogenides of divalent manganese, HSE06 missed the measured gap by 0.3 eV on average, and was about 1 eV too narrow in the one oxide."}, "notes": ["Whether the gap is direct is judged in the zone of the magnetic cell, which is twice as large as the crystal's primitive cell and folds its bands.", "Excitations within a partly filled d shell can absorb light far below this gap.", "The remaining notes are on the crystal's structure and ground state.", "r²SCAN+U can choose the wrong magnetic order, or give one to a crystal that really has none."], "values": {"band_gap_eV": 3.97, "gap_type": "direct", "least_direct_gap_eV": 3.97, "sizes_of_the_largest_moments_within_atomic_spheres_μB": {"Mn": 4.2}}, "structure": {"cell": {"a": 6.497, "c": 21.546}, "sites": [["Cs", "3a", 0, 0, 0], ["Cs", "3a", 0, 0, 0.3542], ["Mn", "3a", 0, 0, 0.5185], ["Zr", "9b", 0.1665, 0.8335, 0.8351], ["O", "3a", 0, 0, 0.2177], ["O", "3a", 0, 0, 0.7867], ["O", "9b", 0.1586, 0.8414, 0.1219], ["O", "9b", 0.1779, 0.8221, 0.5521]], "relaxed_in": "r²SCAN+U (U = 1.7 eV on Mn)", "starting_structure": "a calculated one from the Alexandria database"}, "ground_state": {"method": "r²SCAN+U", "program": "dft", "energy_above_hull_meV_per_atom": 42, "band_gap_eV": 3.18, "magnetic_order": "antiferromagnetic"}, "run_times": {"this_property": ["HSE06 single point with band energies (28 atoms, 15 k-points, bands at 7 k-points, spin-polarised): 4.3 min on 16 vCPUs (Intel Xeon)."]}}